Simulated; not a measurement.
{"material": "amorphous As₁₅Ge₁₄Se₅₁Te₂₀", "family": "selector and phase-change alloys", "design": {"base": "Se", "second": "As", "second_percent": 15, "third": "Te", "third_percent": 20, "fourth": "Ge", "fourth_percent": 14}, "nominal_atomic_percent": {"As": 15.0, "Ge": 14.0, "Se": 51.0, "Te": 20.0}, "method": "One cell of this glass, which learned potentials quenched from the melt and DFT then relaxed. One cell's values scatter about the glass's. The melts were cooled under a load, which was chosen to bring six trial glasses near their measured densities. So fast a quench leaves more disorder than a real glass has, and the composition may really crystallise or unmix. VASP then calculated the cells in r²SCAN+rVV10 at one k-point, without spin. A cell counts as relaxed if no force is over 0.15 eV/Å. A learned potential proposes how the ions follow a strain or a field, and directions in which it slides are pinned. That can leave one cell's modulus a fifth too high. The moduli are Voigt's averages, an upper bound. Neighbours are counted within 0.4 Å of the sum of their covalent radii but not across four-membered rings, and their means are over the atoms. The mean bond length averages each kind of bond's median. The formation energy is from the elements' crystals and molecules, whose runs had their own cutoff and k-meshes, with no correction. The electrons' responses are plain r²SCAN's. The spectrum is of independent electrons on a finer mesh, with the empty bands raised by HSE06's shift. Tauc's line is fitted where α is 100,000 to 400,000 per cm. The index is at 1550 nm, from that spectrum alone. The index leaves out the defects' absorption, below the Tauc gap or under 0.25 eV in r²SCAN. A nearly gapless cell's index can be a fifth from the others'.", "check_against_measurements": {"summary": "Against measurements on chalcogenide films and glasses, this method's mean error, and its root-mean-square error in a change, were: density 3% low and 4% (32 cases, and 1 with no value); Young's modulus 14% low and 20% (32 cases); index 7% high and 11% (18 cases); dielectric constant κ 4% high and 24% (8 cases, and 2 with no value); Tauc gap 22% low and 29% (27 cases). Over amorphous materials of all sorts, they were 1% high and 2% for 50 bond lengths, and 1% high and 13% for 53 coordination numbers. Between like materials the Tauc gap did no better than predicting no change. There were too few cases to judge dielectric constant κ. No formation energy or thermal conductivity was compared.", "properties": {"density": {"bar": "met", "least_change_taken_as_resolved": "10%"}, "Young's modulus": {"bar": "missed, with an error in a change of 20%, against a bar of 13% and 44% for predicting no change", "least_change_taken_as_resolved": "22%"}, "refractive index": {"bar": "missed, with an error in a change of 11%, against a bar of 3.5% and 22% for predicting no change", "least_change_taken_as_resolved": "13%"}, "mean bond length": {"bar": "missed, with an error in a change of 2.7% among films, against a bar of 2% and 22% for predicting no change", "least_change_taken_as_resolved": "4%"}, "mean coordination number": {"bar": "missed, with an error in a change of 13% (15% among films), against a bar of 10% and 69% for predicting no change", "least_change_taken_as_resolved": "17%"}}, "failed": {"Tauc gap, between like materials": "an error in a change of 29%, against a bar of 9% and 24% for predicting no change"}}, "atoms_in_the_cell": {"As": 16, "Ge": 14, "Se": 52, "Te": 20}, "density_g_per_cm3": 4.547, "youngs_modulus_gpa": 14.891, "mean_coordination": 2.431, "mean_bond_length_angstrom": 2.464, "formation_energy_ev_per_atom": -0.075, "static_dielectric_constant": 11.247, "refractive_index": 2.833, "tauc_gap_ev": 1.234, "bulk_modulus_gpa": 10.795, "shear_modulus_gpa": 5.862, "electronic_dielectric_constant": 7.67, "hse06_gap_between_levels_at_gamma_ev": 1.551, "failures": [], "structure_from_the_learned_potential": {"cubic_cell_side_angstrom": 14.754, "positions_angstrom": {"As": [[2.498, 14.361, 0.218], [8.488, 3.638, 0.506], [11.429, 3.332, 10.687], [8.787, 6.523, 6.876], [13.708, 13.688, 1.36], [8.296, 7.759, 9.01], [10.291, 12.485, 1.54], [1.361, 4.976, 7.101], [1.896, 1.733, 12.186], [3.436, 4.868, 4.237], [8.066, 0.074, 5.847], [9.385, 11.962, 4.737], [1.05, 8.468, 6.257], [0.858, 7.074, 8.301], [3.341, 7.421, 8.57], [10.276, 0.189, 2.203]], "Ge": [[2.962, 11.646, 2.168], [11.275, 14.681, 10.408], [5.892, 10.433, 3.666], [12.326, 6.633, 4.631], [7.281, 9.98, 6.368], [3.673, 4.708, 12.634], [8.188, 4.314, 9.771], [13.745, 7.129, 1.275], [6.492, 1.98, 3.279], [10.419, 6.132, 1.264], [6.963, 3.277, 6.646], [4.56, 3.945, 0.775], [0.318, 4.719, 3.428], [8.2, 14.398, 10.538]], "Se": [[12.149, 12.378, 0.087], [7.754, 9.993, 11.364], [5.817, 11.723, 5.669], [9.879, 4.799, 8.148], [8.242, 6.167, 0.409], [7.225, 14.485, 3.53], [6.869, 6.226, 10.177], [6.695, 5.573, 6.201], [8.986, 2.287, 5.875], [9.588, 0.977, 9.111], [3.701, 0.4, 13.078], [7.246, 8.624, 4.406], [12.713, 13.529, 8.947], [10.877, 3.875, 0.668], [13.333, 4.473, 5.01], [13.956, 4.774, 1.333], [9.535, 0.696, 14.689], [11.273, 11.308, 3.431], [6.88, 12.839, 9.317], [3.84, 9.571, 2.896], [1.749, 6.567, 3.759], [3.268, 6.9, 11.904], [5.003, 5.507, 2.471], [0.971, 7.775, 0.167], [10.309, 14.018, 5.554], [10.178, 6.459, 3.629], [3.629, 12.246, 14.745], [5.231, 2.3, 5.335], [6.374, 9.044, 8.326], [3.419, 8.661, 6.465], [11.778, 7.703, 0.1], [6.892, 0.904, 12.094], [3.138, 12.334, 8.67], [9.473, 10.766, 6.864], [12.309, 1.464, 11.897], [9.325, 3.803, 11.785], [8.383, 3.345, 2.912], [6.942, 11.581, 1.864], [3.437, 3.098, 10.884], [0.361, 10.447, 7.567], [13.679, 8.173, 3.421], [9.908, 13.22, 11.685], [2.387, 4.064, 14.555], [1.977, 3.04, 3.468], [3.581, 5.083, 8.014], [5.837, 4.468, 13.586], [1.229, 0.426, 10.173], [10.985, 10.496, 10.773], [4.909, 1.732, 1.549], [12.45, 1.007, 1.655], [0.66, 11.193, 1.988], [6.588, 2.694, 8.942]], "Te": [[0.415, 4.472, 11.038], [14.683, 3.318, 8.608], [14.538, 8.512, 11.257], [1.004, 13.958, 4.747], [4.985, 8.17, 13.595], [0.143, 14.067, 13.792], [0.093, 9.815, 13.676], [12.206, 7.378, 7.18], [3.561, 13.661, 3.802], [7.485, 9.28, 0.714], [11.827, 8.04, 10.902], [12.719, 5.076, 12.165], [4.813, 14.208, 8.62], [13.425, 11.672, 10.554], [9.258, 10.031, 13.496], [12.579, 10.056, 7.026], [1.741, 12.776, 10.841], [0.385, 11.302, 4.604], [5.399, 10.443, 12.191], [7.306, 14.236, 14.14]]}}, "structure_relaxed_by_dft": {"cubic_cell_side_angstrom": 14.799, "positions_angstrom": {"As": [[1.996, 14.298, 0.372], [8.682, 3.642, 0.461], [11.424, 3.248, 10.577], [8.781, 6.69, 6.892], [13.626, 13.071, 1.099], [8.249, 7.871, 9.099], [10.093, 12.417, 1.639], [1.376, 4.548, 6.705], [2.074, 1.636, 12.421], [3.586, 5.049, 4.049], [8.095, 0.163, 5.759], [9.378, 11.936, 4.793], [1.275, 8.269, 6.043], [0.87, 6.65, 7.91], [3.35, 6.8, 8.425], [10.419, 0.091, 2.274]], "Ge": [[2.45, 11.963, 2.958], [11.24, 14.65, 10.364], [5.665, 10.602, 3.841], [12.446, 6.738, 4.463], [7.242, 10.112, 6.48], [3.821, 4.714, 12.615], [8.215, 4.394, 9.737], [13.873, 7.354, 1.158], [6.686, 2.079, 3.187], [10.584, 6.214, 1.136], [7.023, 3.363, 6.608], [4.799, 4.081, 0.701], [0.459, 4.85, 3.092], [8.149, 14.506, 10.558]], "Se": [[11.717, 12.22, 14.734], [7.393, 10.27, 11.632], [5.861, 11.944, 5.811], [9.875, 4.929, 8.083], [8.433, 6.207, 0.203], [7.409, 14.614, 3.387], [6.811, 6.254, 10.125], [6.707, 5.663, 6.202], [9.064, 2.375, 5.863], [9.58, 1.028, 9.124], [3.614, 0.086, 13.489], [7.045, 8.769, 4.502], [12.694, 13.463, 8.92], [11.083, 3.929, 0.621], [13.54, 4.583, 4.713], [14.127, 4.986, 1.013], [9.778, 0.762, 14.776], [11.255, 11.279, 3.461], [6.86, 13.113, 9.101], [3.442, 9.857, 3.509], [1.893, 6.699, 3.416], [3.292, 6.871, 11.839], [5.319, 5.613, 2.401], [1.037, 8.341, 0.28], [10.297, 14.025, 5.592], [10.285, 6.605, 3.484], [2.5, 11.954, 0.574], [5.351, 2.407, 5.198], [6.313, 9.137, 8.412], [3.65, 8.135, 6.401], [11.904, 7.814, 14.746], [6.88, 0.858, 12.266], [3.105, 12.391, 8.904], [9.54, 10.662, 6.847], [12.269, 1.427, 11.85], [9.401, 3.953, 11.736], [8.605, 3.412, 2.863], [6.525, 11.577, 1.862], [3.643, 2.896, 11.057], [0.586, 9.907, 7.768], [13.819, 8.312, 3.335], [9.835, 13.159, 11.56], [2.603, 4.223, 14.614], [2.201, 3.216, 3.152], [3.534, 4.473, 7.795], [6.023, 4.586, 13.522], [1.182, 0.327, 10.511], [10.926, 10.257, 10.456], [5.162, 1.852, 1.399], [12.778, 0.344, 2.011], [0.267, 11.916, 3.932], [6.636, 2.754, 8.906]], "Te": [[0.512, 4.071, 10.671], [14.673, 2.993, 8.239], [14.499, 8.329, 11.114], [1.828, 0.366, 5.313], [4.776, 8.093, 13.728], [14.647, 13.986, 13.625], [14.766, 9.891, 13.37], [12.209, 7.434, 7.002], [3.833, 14.026, 3.801], [7.326, 9.216, 0.901], [11.838, 7.769, 10.703], [12.931, 5.006, 11.826], [4.666, 14.351, 8.696], [13.21, 11.52, 10.464], [8.962, 10.057, 13.716], [13.029, 10.024, 6.77], [1.687, 12.735, 11.124], [1.141, 12.659, 6.257], [5.096, 10.546, 12.637], [7.578, 14.275, 14.239]]}}, "run_times": ["melt and quench on a learned NEP in LAMMPS, and an anneal on PET-MAD-S 1.6, 6 runs (98 to 102 atoms): 1,187 to 1,801 s each on 4 vCPUs (AMD EPYC).", "r²SCAN+rVV10 relaxation in VASP, 6 runs (98 to 102 atoms): 503 to 2,281 s each on 16 vCPUs (AMD EPYC).", "r²SCAN response to a field in VASP, 3 runs (98 to 102 atoms): 1,247 to 2,367 s each on 16 vCPUs (AMD EPYC, Intel Xeon).", "r²SCAN+rVV10 force constants in VASP, 3 runs (98 to 102 atoms): 698 to 796 s each on 16 vCPUs (AMD EPYC).", "r²SCAN+rVV10 elastic constants in VASP, 6 runs (98 to 102 atoms): 961 to 2,645 s each on 16 vCPUs (AMD EPYC, Intel Xeon).", "HSE06 levels in VASP, 4 runs (98 to 102 atoms): 152 to 669 s each on 16 vCPUs (AMD EPYC, Intel Xeon).", "r²SCAN optical spectrum in VASP, 4 runs (98 to 102 atoms): 445 to 866 s each on 16 vCPUs (AMD EPYC, Intel Xeon).", "r²SCAN response to a field in VASP, with no result: 7,325 s on 16 vCPUs (AMD EPYC)."]}